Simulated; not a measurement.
{"formula": "Cs2PaO4", "space_group": "I4/mmm", "property": "band gap", "method": {"name": "HSE06, without phonons or spin–orbit coupling", "program": "dft", "known_error": "We have no test on such magnets, and in our tests on 44 magnetic insulators of 3d metals HSE06 missed the measured gap by 0.7 eV on average."}, "notes": ["Whether the gap is direct is judged in the zone of the magnetic cell, which is twice as large as the crystal's primitive cell and folds its bands.", "Spin–orbit coupling, which is left out, may narrow this gap, as it does those of UO₃'s forms by 0.4 to 1.0 eV (Wei et al., 2025).", "Without it, HSE06's gaps for four of those are 0.3 to 1.3 eV wider than the measured ones.", "HSE06 with spin–orbit coupling isn't set up here for magnets.", "The remaining notes are on the crystal's structure and ground state.", "Few compounds of Pa have been made, so a missing competing phase is likelier than usual.", "Without a U, r²SCAN can turn an insulating oxide or halide with moments into a metal.", "r²SCAN can give a metal moments that are too large, or that the real one lacks, and can choose the wrong order."], "caution": "The crystal's structure or ground state is in some doubt; see the notes after the results.", "structure": {"cell": {"a": 4.481, "c": 14.897}, "sites": [["Cs", "4e", 0, 0, 0.3446], ["Pa", "2a", 0, 0, 0], ["O", "4c", 0, 0.5, 0], ["O", "4e", 0, 0, 0.1345]], "relaxed_in": "r²SCAN", "starting_structure": "a calculated one from the Alexandria database"}, "values": {"band_gap_eV": 0.51, "gap_type": "indirect", "least_direct_gap_eV": 0.72, "band_gap_with_spin_orbit_eV": null, "sizes_of_the_largest_moments_within_atomic_spheres_μB": {"O": 0.3, "Pa": 0.12}}, "ground_state": {"method": "r²SCAN", "program": "dft", "energy_above_hull_meV_per_atom": 24, "band_gap_eV": 0.0, "band_gap_with_spin_orbit_eV": 0.0, "magnetic_order": "antiferromagnetic", "kind_of_order_is_decided_in_this_method": false}, "notes_on_the_results": {"notes": ["The structure was relaxed as a metal's, since r²SCAN leaves it no gap.", "The remaining notes are on the crystal's structure and ground state.", "The magnetic order is undecided, since the lowest states are too close to rank with confidence.", "Spin–orbit coupling takes the ground state's density of states at the Fermi level from 0.24 to 0.51 per eV per atom. So large a change may come from a sharp peak, and is then unreliable.", "The moments vanish in a run with spin–orbit coupling, so the magnetic order that is given may exist only without it."]}, "run_times": {"this_property": ["HSE06 single point with band energies, 2 runs (14 atoms, 50 k-points, spin-polarised): 3.8 min (bands at 5 k-points) and 7.6 min (bands at 3 k-points) on 16 vCPUs.", "PBEsol+U single point (14 atoms, 16 k-points, spin-polarised): 16 s on 4 vCPUs (Intel Xeon).", "HSE06 single point (14 atoms, 50 k-points, spin-polarised): 2.2 min on 16 vCPUs (AMD EPYC).", "Together these used 3.7 vCPU-hours."]}}